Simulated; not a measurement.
{"formula": "NaAg2AuCl8", "space_group": "P2/m", "property": "Mössbauer parameters", "of": {"nucleus": "197Au"}, "method": {"name": "r²SCAN+rVV10", "program": "dft", "known_error": "Those of linear gold(I) were 11 to 38% too small, and those of square-planar gold(III) up to 1.9 mm/s off, most of all where the measured one is near zero. These runs use the DFT code's usual PAW data, as the ground state did."}, "notes": ["The hyperfine field rests on the calculated magnetic order, leaves out its orbital and dipolar parts, which can be as large, and isn't given as a value. It has hardly been tested at this nucleus, and may be several times off.", "Spin–orbit coupling is left out, which can move the gradients at and beside Au. In our tests it moved some heavy elements' by next to nothing, and Bi's in Bi₂Se₃ by over half.", "The gradients are those of the magnetic state, whose order, uneven filling of the orbitals or slight distortion can give a site a gradient or an asymmetry that the structure's symmetry forbids.", "The remaining notes are on the crystal's structure and ground state.", "Without a U, the gap in r²SCAN+rVV10 of a compound with moments on an open d shell can be several times too narrow.", "r²SCAN+rVV10 can choose the wrong magnetic order, or give one to a crystal that really has none."], "caution": "The crystal's structure or ground state is in some doubt; see the notes after the results.", "structure": {"cell": {"a": 6.005, "b": 7.329, "c": 6.901, "beta": 91.05}, "sites": [["Na", "1a", 0, 0, 0], ["Ag", "2l", 0.5, 0.253, 0.5], ["Au", "1b", 0, 0.5, 0], ["Cl", "2m", 0.279, 0, 0.6379], ["Cl", "2n", 0.2673, 0.5, 0.6231], ["Cl", "4o", 0.2367, 0.2803, 0.1286]], "relaxed_in": "r²SCAN+rVV10", "starting_structure": "a calculated one from the Alexandria database"}, "values": {"sites": {"Au": {"isomer_shift_mm_per_s": null, "quadrupole_splitting_mm_per_s": -0.95, "Vzz_1e21_V_per_m2": -8.81, "asymmetry": 0.28, "Vzz_axis": "at 88° to its shortest bond (to Cl)", "contact_hyperfine_field_T": null}}}, "ground_state": {"method": "r²SCAN+rVV10", "program": "dft", "energy_above_hull_meV_per_atom": 32, "magnetic_order": "antiferromagnetic"}, "notes_on_the_results": {"notes": ["The parameters are for atoms at rest. Velocities are for the γ ray of 77.3 keV. The splitting has the sign of eQVzz, for the ground level's tabulated quadrupole moment Q of +547 mb (Stone, IAEA, INDC(NDS)-0833, 2021).", "At Au the isomer shift comes out as −0.08 mm/s.", "At Au the calculation gives a contact hyperfine field of zero.", "By Löwdin's projections in the DFT code, Au's d orbitals hold 9.23 electrons, and dxy + dx²−y² − (dxz + dyz)/2 − dz² is −0.59, with z along the axis of Vzz. These counts move charge from anions to cations, so they compare only between sites with like neighbours, and to about 0.03 electron. A positive imbalance makes Vzz more positive, but uneven p orbitals, which aren't counted, often outweigh it.", "The isomer shift is against a source in Pt, from the density at the nucleus by a straight line that is fitted to the measured shifts of 12 sites. It misses those by nearly a fifth of their range, so the shift isn't given as a value.", "The remaining notes are on the crystal's structure and ground state.", "The crystal's strongest bonds, judged by their lengths, formed layers before its relaxation, and now form a three-dimensional network."]}, "run_times": {"this_property": ["r²SCAN+rVV10 single point with electric field gradients (24 atoms, 64 k-points, spin-polarised): 36 s on 16 vCPUs (Intel Xeon).", "r²SCAN+rVV10 single point (24 atoms, 64 k-points, spin-polarised): 1.7 min on 16 vCPUs (Intel Xeon).", "Together these used 36 vCPU-minutes."]}}